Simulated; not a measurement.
{"property": "binding of a point defect to a dislocation", "host": "SiC", "host_structure": "4H", "dislocation": "basal 30° Shockley partial", "burgers_vector": "1/3⟨1-100⟩, 1.78 Å long", "line": "⟨11-20⟩", "glide_plane": "(0001)", "core": "C core", "form": "glide set, with its core atoms paired along the line", "defect": "interstitial Na", "series": ["Interstitials at the basal 30° Shockley partial (C core) in 4H-SiC, by defect", "Interstitial Na at the dislocations of 4H-SiC, by dislocation"], "definition": "The defect's energy in the perfect crystal less that at its best place found at the core, each over the same cell without it, so that a positive value means attraction. The defect is defined by the atoms added and removed, and may take any shape. The main value has the Fermi level at the middle of each method's own gap, and on each side the charge that HSE06 makes stable there, among those found. The cores' own bands keep their filling.", "cell": "A periodic cell of 896 atoms, 12.3 Å long along the line, has two straight dislocations of opposite sign, joined by a ribbon of single Shockley stacking fault. Each lies 17 Å from the nearest other, and the cell was strained to cancel its mean stress, except along the line. The two cores are chemically unlike. One dislocation takes the defect.", "method": "Plane-wave PAW DFT in our DFT code, at 0 K, with no vibrations or spin–orbit coupling. Every run has a cutoff of 330 eV (the middle of its fade, and below the program's default for many elements) and Gaussian smearing of 0.01 eV. r²SCAN relaxed the structures, at its own lattice. The values in HSE06 and a dielectric-dependent r²SCAN hybrid (15.1% exact exchange, which is 1/ε∞ in r²SCAN) are single points on those. Each supercell's energy follows our DFT code's search for lower electronic states, magnetic ones included. The reference is a perfect supercell of 896 atoms with the same length along the line. Forces are under 0.02 eV/Å, at the k-point (¼, ¼, ¼). Charged cells have Kumagai and Oba's correction, with r²SCAN's static permittivity (a mean of 10.0), and the two cells are aligned by the potential at the atoms farthest from the cores. A charge counts only where our own test finds its carriers bound to the defect, and not spread through the cell or along a core. A carrier that only a hybrid's own relaxation would trap is missed.", "search": "At the core the learned potential PET-MAD made 96 relaxations, from unlike hollows and other places and from random leaps. At each charge of the main search another learned potential relaxed 76 starts. In 112 more in all, the interstitial had changed places with a near atom. DFT relaxed 13 structures: the lowest of those, and at other charges its own lowest and some with a bond opened. The perfect crystal was searched likewise, with 2 in DFT.", "known_errors": "This kind of calculation missed its small check against measurements. In Si, r²SCAN binds neutral O 44% and neutral B 90% more strongly than measured, and neutral Au 53% more weakly, though measurements average over sites. A weaker check of sites, mostly against images of nitride alloys, passed with 9 of 10: in eight cases in GaN, AlN and diamond (four from one experiment) r²SCAN puts the solute on the observed side of the core, as its size alone would, and in GaN it picks the dislocation that gathers more Al, but not the one that gathers more Mg. Binding energies in other hosts, and the charge levels, are unchecked. In 15 repeats, a cell with 1.8 times the atoms changed r²SCAN's binding by 0.025 eV (3%) on average, and by up to 0.08 eV (20%) for a charged dopant in GaAs. In 5, a longer line changed it by 0.016 eV (1%) on average. In 29 random cases, two searches from different seeds, one twice as wide and neither with exchanges of atoms, gave main values within 0.05 eV in 25. For a vacancy and an interstitial in SiC they differed by 0.6 and 0.7 eV (19 and 66%). In 6 cases the energy at some charge differed by over 0.1 eV, so the other charges and the levels are less sure. On 67 bindings in 14 semiconductors, r²SCAN in VASP differed by 0.024 eV (2%) on average, and at most by 0.18 eV (43%), for Cu in InP. That leaves out five in which VASP ended in another spin state, and those in which it gave no value. In 58 tests of r²SCAN, PBEsol and RPBE on small cells, these settings gave forces within 0.5% of those at 600 eV with the default cores.", "charge": {"at_the_core": 1, "in_the_perfect_crystal": 1}, "binding_energy_eV": {"r²SCAN": 3.17, "HSE06": 3.17, "dielectric-dependent r²SCAN hybrid": 3.16}, "agreement": "All find attraction. They span 0.01 eV, or 0% of their mean size.", "by_charge": {"+3": {"r²SCAN at the core": "changes the other dislocation's bonds, probably by passing carriers to it", "r²SCAN in the perfect crystal": "not calculated"}, "+1": {"r²SCAN at the core": "5 C + 6 Si at 2.26–2.65 Å, 0.0 μB", "r²SCAN in the perfect crystal": "6 C + 6 Si at 2.09–2.48 Å, 0.0 μB", "binding_eV": {"r²SCAN": 3.17, "HSE06": 3.17}}, "0": {"r²SCAN at the core": "6 C + 5 Si at 2.25–2.78 Å, 1.0 μB", "r²SCAN in the perfect crystal": "leaves electrons in a band"}, "−1": {"r²SCAN at the core": "6 C + 4 Si at 2.25–2.59 Å, 0.0 μB", "r²SCAN in the perfect crystal": "not calculated"}, "−3": {"r²SCAN at the core": "leaves electrons in a band", "r²SCAN in the perfect crystal": "not calculated"}}, "charge_levels": {"about": "Transitions between the charges that count, in eV above the perfect crystal's valence edge, so with no shallow, hydrogen-like ones. HSE06 has only the charges that r²SCAN makes stable in or near its gap, at the core or in the crystal. The core's are given only within the window in which the clean core stays neutral, as judged by the clean array's bands and by opening a bond to trap two carriers. Here it's narrowed by a deeper trap, which separate runs found by relaxing a guest's charged form without the guest.", "r²SCAN": {"crystal's_gap": 2.61, "in_the_perfect_crystal": "none found", "window": [0.44, 1.7], "at_the_core": "none found", "binding_eV_with_the_Fermi_level_at_the_window's_ends": [3.17, 3.17]}, "HSE06": {"crystal's_gap": 3.14, "in_the_perfect_crystal": "none found", "window": [0.46, 2.39], "at_the_core": {"+1/−1": 2.28}, "binding_eV_with_the_Fermi_level_at_the_window's_ends": [3.17, 3.39]}}, "by_place": {"about": "r²SCAN's binding at each unlike place that it relaxed, with the charge +1 there and in the perfect crystal.", "columns": ["x from the core's middle (Å)", "y", "the clean site's volume (% over the crystal's)", "nearest atoms", "binding (eV)"], "rows": [[0.0, -0.4, 3.5, "5 C + 6 Si at 2.26–2.65 Å", 3.17], [0.2, 0.8, 1.3, "6 C + 4 Si at 2.11–2.62 Å", 1.42]]}, "structures_in_r²SCAN": {"about": "Of the main states. Atoms are given in Å from the guest, with z along the line, and at the core y normal to (0001). The crystal's nearest neighbours are 1.89 Å apart. An interstitial's clean site is the six nearest atoms of the clean cell. A Löwdin charge depends on its basis, and suits only a comparison of the two places.", "clean_core": {"period_ang": 6.16, "in_6.16_ang_of_line": {"rings_of_3_4_5_or_7_atoms": {"5": 3}, "atoms_without_their_four_usual_neighbours": {"C bonded to 1 C and 3 Si": 2}}, "shortest_and_longest_bonds_ang": {"Si–C": [1.81, 1.98], "C–C": [1.74, 1.74]}, "least_and_greatest_bond_angle_deg": [89, 128]}, "at_the_core": {"ang_from_the_core's_middle": 0.4, "side": "the extra half-plane's (compressed)", "clean_site's_Voronoi_volume_percent_over_the_crystal's": 3.5, "electron's_potential_energy_at_the_clean_site_over_the_far_atoms'_eV": -0.33, "nearest_atoms": "5 C + 6 Si at 2.26–2.65 Å", "host_atoms_that_moved_over_0.3_bonds": 0, "Lowdin_charge_e": 0.82, "moment_added_to_the_cell_muB": 0.0, "charge_correction_eV": 0.07, "atoms": ["Na 0.00 0.00 0.00", "C -0.02 -0.10 -2.26", "C -0.01 -0.09 2.27", "Si 1.68 0.72 1.47", "Si -1.71 0.71 -1.47", "C 2.42 0.07 -0.22", "C -2.42 0.05 0.22", "C 0.80 -2.41 0.00", "Si -0.01 -1.96 -1.67", "Si -0.02 -1.96 1.71", "Si 1.64 0.69 -1.94", "Si -1.67 0.69 1.94", "C 1.37 2.55 0.97", "C -1.41 2.53 -0.97", "Si 2.59 -1.83 -0.13", "Si -2.59 -1.86 0.17", "Si -0.47 3.15 0.69", "C -1.78 -2.50 -1.42"]}, "in_the_perfect_crystal": {"nearest_atoms": "6 C + 6 Si at 2.09–2.48 Å", "host_atoms_that_moved_over_0.3_bonds": 0, "Lowdin_charge_e": 0.82, "moment_added_to_the_cell_muB": 0.0, "charge_correction_eV": 0.07, "atoms": ["Na 0.00 0.00 0.00", "C 1.84 0.99 0.00", "C -0.92 0.99 1.59", "C -0.92 0.99 -1.59", "Si -0.98 -1.01 1.68", "Si -0.98 -1.01 -1.68", "Si 1.95 -1.01 0.00", "C 0.89 -1.56 1.54", "C 0.89 -1.56 -1.54", "C -1.79 -1.56 0.00", "Si 0.92 1.65 1.60", "Si 0.92 1.65 -1.60", "Si -1.85 1.65 0.00"]}}, "run_times": ["r²SCAN relaxation of the host alone in the dipole's cell, with a search for lower electronic states, in our DFT code (896 atoms): 552 s on 32 vCPUs (AMD EPYC).", "a search of a defect's sites and shapes, with the learned potential PET-MAD, 2 runs (896 atoms): 270 to 437 s each on 16 vCPUs (Intel Xeon).", "r²SCAN relaxation of the defect in the dipole's cell, with a search for lower electronic states, in our DFT code, 13 runs (897 atoms): 32 to 165 s each on one H100.", "relaxations with a learned potential, and not DFT, 12 runs (897 atoms): 12 to 40 s each on one shared H100.", "r²SCAN relaxation of the host after the guest has left, in the dipole's cell, with a search for lower electronic states, in our DFT code, 2 runs (896 atoms): 41 to 43 s each on one H100.", "HSE06 single point of the defect in the dipole's cell, with a search for lower electronic states, in our DFT code, 2 runs (897 atoms): 62 to 63 s each on one H100.", "HSE06 single point of the host alone in the dipole's cell, with a search for lower electronic states, in our DFT code (896 atoms): 57 s on one H200.", "r²SCAN relaxation of carriers that the clean core traps, in the dipole's cell, with a search for lower electronic states, in our DFT code, 2 runs (896 atoms): 652 to 792 s each on 32 vCPUs (AMD EPYC).", "HSE06 single point of carriers that the clean core traps, in the dipole's cell, with a search for lower electronic states, in our DFT code (896 atoms): 57 s on one H200.", "dielectric-dependent r²SCAN hybrid single point of the defect in the dipole's cell, with a search for lower electronic states, in our DFT code (897 atoms): 87 s on one H100.", "dielectric-dependent r²SCAN hybrid single point of the host alone in the dipole's cell, with a search for lower electronic states, in our DFT code (896 atoms): 78 s on one H200.", "r²SCAN relaxation of the host alone in the perfect supercell, with a search for lower electronic states, in our DFT code (896 atoms): 455 s on 32 vCPUs (AMD EPYC).", "r²SCAN relaxation of the defect in the perfect supercell, with a search for lower electronic states, in our DFT code (897 atoms): 2,515 s on 32 vCPUs (Intel Xeon).", "r²SCAN relaxation of the defect in the perfect supercell, with a search for lower electronic states, in our DFT code (897 atoms): 68 s on one H100.", "HSE06 single point of the defect in the perfect supercell, with a search for lower electronic states, in our DFT code (897 atoms): 64 s on one H100.", "HSE06 single point of the host alone in the perfect supercell, with a search for lower electronic states, in our DFT code (896 atoms): 61 s on one H200.", "dielectric-dependent r²SCAN hybrid single point of the defect in the perfect supercell, with a search for lower electronic states, in our DFT code (897 atoms): 89 s on one H100.", "dielectric-dependent r²SCAN hybrid single point of the host alone in the perfect supercell, with a search for lower electronic states, in our DFT code (896 atoms): 88 s on one H100."]}